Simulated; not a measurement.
{"material": "TaSi₂ on AlGaSb₂(110)", "family": "semiconductors under one contact", "design": {"semiconductor": "AlGaSb2", "face": "(110)", "contact": "TaSi2"}, "name": "TaSi₂ on AlGaSb₂(110)", "semiconductor": "AlGaSb2", "semiconductor_face": "(110)", "contact": "TaSi2", "contact_structure": "CrSi₂ type", "contact_space_group": "P6_222", "spin": "none, so any magnetic order is left out", "terminating_element": null, "segregated_element": null, "method": "Periodic cells of alternating semiconductor and contact, each with two interfaces and its own orientation of the contact, which takes the strain. The learned potential PET-MAD chose each cell's endings and arrangement. Our DFT code then relaxed all but the semiconductor's middle in r²SCAN (PAW, 480 eV). A barrier joins r²SCAN's Fermi level to the bulk's HSE06 band edges through the electrostatic potential in that middle, with spin–orbit coupling in the valence edge. It and the interface energy are means of the cell's two interfaces. The interface energy is against the bulk semiconductor and the strained contact, whose strain energy is the learned potential's, at the chemical potentials given, which are in the middle of any range that is left free, and against the pure element for any added atoms. That with no reservoir has each cell at the potentials that favour it least, of those that the two crystals allow with the difference between the two mixed elements held as given. A relaxation has settled once its forces are under 0.12 eV/Å and the next step promises under 0.03 eV, or once they are under 0.35 eV/Å and two steps have gained under 0.03 eV.", "check_against_measurements": {"summary": "The calculated electron barriers were compared with 84 published values, for cleanly laid metals and a few silicides on 16 semiconductors, and their difference between two semiconductors under one contact was 0.42 eV off (root mean square), or 0.38 eV without two partly finished cases. Diamond, SiC, GaN and ZnO were then set aside, as their barriers had been 0.6 to 1.2 eV off in separate checks of changing the contact, and on the other eleven it was 0.30 eV off, against 0.58 eV for predicting none, with barriers that were 0.16 eV too low on average, and nearly 0.4 eV on ZnS, ZnTe and CdTe. The difference between two contacts on one III–V crystal was worse than predicting none, and so was that between two nitrides or other such compounds on Si or Ge. On Ge, counting a later comparison, six of the seven contacts that were calculated under 0.35 eV measure 0.49 to 0.60. The ordered alloys, InAs, GaSb, AlSb, AlP, BP, BAs, BeTe, CdSe, the polar faces of CdS, compound contacts on any of these but Si and Ge, hole barriers, interface energies and the effect of changing the face are unchecked.", "properties": {"electron barrier": {"bar": "missed, with an error in a change of 0.42 eV, against a bar of 0.40 and 1.50 for predicting no change, once two partly finished cases are counted", "least_change_taken_as_resolved": "0.45 eV"}}, "failed": {"a barrier's change between two contacts on one III–V crystal": "an error in a change of 0.22 eV, against a bar of 0.40 and 0.17 for predicting no change", "a barrier's change between two nitrides or other such compounds on Si or Ge": "an error in a change of 0.36 eV, against a bar of 0.40 and 0.26 for predicting no change"}}, "notes": ["with one cell, the barrier is that of the arrangement found, and another search could give a different one", "every interface is clean and at 0 K; the search lets the outer 3 to 4 Å of each crystal mix, which for a reactive metal can take up most or all of the contact, as that may be only 11 Å thick", "the search is short and can miss the lowest arrangement, and the barriers have no image lowering or band bending", "the k-mesh is shifted to leave out the zone's centre, so states at a band's very edge aren't sampled; a negative barrier means that the Fermi level lies in the band, and its size is rough", "VASP supplied the band edges' small steps from the k-mesh to the true extrema, and the spin–orbit shift", "the two mixed elements' chemical potentials differ as the energies of formation of AlSb and GaSb do, or as nearly as the contact allows", "AlGaSb₂ is an ordered crystal, which stands for the alloy with equal parts", "a parent compound's calculated gap is 0.2 to 0.4 eV too narrow, so this crystal's is probably narrower than the real alloy's"], "electron_barrier_eV": 0.36, "hole_barrier_eV": 0.49, "hse06_band_gap_eV": 0.85, "interface_energy_J_per_m2": 1.6, "interface_energy_with_no_reservoir_J_per_m2": 1.64, "values_are": "means over the cells", "cells_without_a_result": 0, "barrier_standard_error_eV": 0.14, "barrier_standard_error_is": "from the 0.14 eV by which such a contact's cells usually scatter", "chemical_potentials_against_the_elements_eV": {"Al": -0.3, "Ga": -0.23, "Sb": -0.23, "Ta": -0.69, "Si": -0.35}, "cells": [{"contact_face": "(0001)", "contact_strains_percent": [5.3, 3.0], "area_angstrom2": 107.2, "formula": "Al29Ga24Sb52Si69Ta35", "electron_barrier_eV": 0.36, "hole_barrier_eV": 0.49, "interface_energy_J_per_m2": 1.6, "k_mesh": [4, 2, 1], "largest_force_eV_per_angstrom": 0.067, "relaxation_settled": true, "thickest_mixed_layer_angstrom": 0.0, "contact_atoms": 104, "contact_atoms_over_3.6_angstrom_from_the_semiconductors": 71, "structure_from_the_learned_potential": {"lattice_angstrom": [[-8.716, 0.0, 0.0], [-4.358, -12.304, 0.0], [0.402, -0.463, 43.659]], "species": ["Si", "Si", "Si", "Si", "Si", "Si", "Ta", "Ta", "Ta", "Ta", "Ta", "Si", "Si", "Si", "Si", "Ta", "Si", "Si", "Si", "Si", "Ta", "Ta", "Ta", "Si", "Si", "Ta", "Si", "Si", "Si", "Si", "Al", "Al", "Sb", "Al", "Al", "Sb", "Sb", "Sb", "Sb", "Ga", "Sb", "Sb", "Sb", "Ga", "Ga", "Ga", "Sb", "Al", "Al", "Sb", "Al", "Al", "Sb", "Sb", "Sb", "Sb", "Sb", "Sb", "Ga", "Ga", "Ga", "Ga", "Sb", "Al", "Sb", "Al", "Sb", "Al", "Sb", "Al", "Ga", "Sb", "Ga", "Sb", "Ga", "Sb", "Ga", "Sb", "Sb", "Al", "Sb", "Al", "Sb", "Al", "Sb", "Al", "Ga", "Sb", "Ga", "Sb", "Ga", "Sb", "Ga", "Sb", "Sb", "Al", "Sb", "Al", "Sb", "Al", "Sb", "Al", "Ga", "Sb", "Ga", "Sb", "Ga", "Sb", "Ga", "Sb", "Sb", "Sb", "Sb", "Al", "Al", "Al", "Sb", "Al", "Ga", "Ga", "Ga", "Sb", "Ga", "Sb", "Sb", "Sb", "Sb", "Sb", "Sb", "Al", "Al", "Al", "Al", "Sb", "Al", "Si", "Si", "Ta", "Si", "Si", "Si", "Ta", "Ta", "Ta", "Ta", "Si", "Si", "Si", "Si", "Si", "Si", "Si", "Si", "Si", "Ta", "Ta", "Ta", "Si", "Si", "Si", "Si", "Ta", "Ta", "Si", "Si", "Si", "Si", "Si", "Si", "Si", "Si", "Si", "Si", "Si", "Ta", "Ta", "Ta", "Ta", "Ta", "Ta", "Ta", "Ta", "Ta", "Ta", "Si", "Si", "Si", "Si", "Si", "Si", "Si", "Si", "Si", "Si", "Si", "Si", "Si", "Si", "Si", "Ta", "Ta", "Ta", "Ta", "Ta", "Si", "Si", "Si", "Si", "Si"], "cartesian_positions_angstrom": [[-7.202, -0.397, -18.694], [-1.434, -0.548, -18.694], [-5.786, -7.923, -18.624], [-2.877, -7.814, -18.625], [-2.876, -2.903, -18.632], [-5.779, -3.02, -18.626], [-4.326, -0.49, -18.613], [-4.324, -10.307, -18.602], [-8.688, -7.894, -18.585], [-4.336, -5.4, -18.593], [-8.671, -2.939, -18.592], [-10.147, -10.364, -18.571], [-7.186, -10.266, -18.564], [-10.177, -5.429, -18.533], [-7.187, -5.341, -18.53], [-8.677, -0.471, -16.603], [-10.255, -7.754, -16.528], [-7.128, -7.773, -16.524], [-1.546, -2.704, -16.525], [-7.075, -2.672, -16.515], [-4.314, -2.92, -16.502], [-8.668, -10.407, -16.493], [-4.329, -7.854, -16.473], [-2.721, -0.437, -16.484], [-5.914, -0.413, -16.478], [-8.691, -5.487, -16.421], [-11.542, -10.505, -16.412], [-5.792, -10.55, -16.399], [-2.888, -5.462, -16.369], [-5.773, -5.501, -16.353], [-7.115, -4.164, -14.554], [-1.552, -4.166, -14.541], [-4.32, -0.835, -14.438], [-6.649, -9.279, -14.406], [-10.832, -9.214, -14.383], [-8.71, -7.38, -14.118], [-8.687, -1.763, -14.095], [-4.392, -7.87, -13.726], [-10.909, -10.704, -12.093], [-8.712, 0.016, -12.079], [-6.512, -10.708, -12.08], [-6.515, -4.634, -11.995], [-2.185, -4.64, -11.994], [-8.71, -12.176, -11.91], [-4.355, -6.136, -11.788], [-8.709, -6.126, -11.726], [-8.714, -1.459, -9.84], [-2.148, -3.018, -9.852], [-6.565, -3.017, -9.85], [-4.356, -1.53, -9.832], [-10.923, -9.256, -9.832], [-6.497, -9.255, -9.827], [-8.71, -7.776, -9.706], [-4.35, -7.694, -9.671], [-6.544, -4.581, -7.666], [-2.167, -4.58, -7.666], [-10.893, -10.771, -7.638], [-6.533, -10.772, -7.636], [-4.356, -0.0, -7.627], [-8.714, 0.007, -7.61], [-8.715, -6.139, -7.604], [-4.356, -6.1, -7.568], [-8.716, -7.684, -5.448], [-10.896, -9.228, -5.448], [-4.358, -7.684, -5.448], [-6.537, -9.228, -5.448], [-4.358, -1.532, -5.448], [-6.537, -3.076, -5.448], [-8.716, -1.532, -5.448], [-2.179, -3.076, -5.448], [-8.716, -6.152, -3.269], [-10.896, -10.772, -3.269], [-4.358, -6.152, -3.269], [-6.537, -10.772, -3.269], [-4.358, 0.0, -3.269], [-6.537, -4.62, -3.269], [0.0, 0.0, -3.269], [-2.179, -4.62, -3.269], [-8.716, -7.684, -1.09], [-10.896, -9.228, -1.09], [-4.358, -7.684, -1.09], [-6.537, -9.228, -1.09], [-4.358, -1.532, -1.09], [-6.537, -3.076, -1.09], [-8.716, -1.532, -1.09], [-2.179, -3.076, -1.09], [-8.716, -6.152, 1.09], [-10.896, -10.772, 1.09], [-4.358, -6.152, 1.09], [-6.537, -10.772, 1.09], [-4.358, 0.0, 1.09], [-6.537, -4.62, 1.09], [0.0, 0.0, 1.09], [-2.179, -4.62, 1.09], [-8.716, -7.684, 3.269], [-10.896, -9.228, 3.269], [-4.358, -7.684, 3.269], [-6.537, -9.228, 3.269], [-4.358, -1.532, 3.269], [-6.537, -3.076, 3.269], [-8.716, -1.532, 3.269], [-2.179, -3.076, 3.269], [-8.716, -6.152, 5.448], [-10.896, -10.772, 5.448], [-4.358, -6.152, 5.448], [-6.537, -10.772, 5.448], [-4.358, 0.0, 5.448], [-6.537, -4.62, 5.448], [0.0, 0.0, 5.448], [-2.179, -4.62, 5.448], [-8.721, -7.76, 7.531], [-8.715, -1.549, 7.59], [-4.378, -7.73, 7.591], [-6.543, -9.251, 7.613], [-2.196, -3.07, 7.648], [-6.55, -3.09, 7.651], [-4.376, -1.539, 7.67], [-10.905, -9.277, 7.674], [-8.633, -6.131, 9.562], [-4.462, -6.122, 9.695], [-13.031, -12.281, 9.707], [-2.19, -4.765, 9.745], [-8.639, -12.261, 9.824], [-6.474, -10.736, 9.824], [-6.578, -4.492, 9.918], [-10.858, -10.758, 9.943], [-9.209, -1.49, 11.758], [-4.583, -7.757, 11.808], [-8.506, -7.504, 11.8], [-10.687, -9.209, 12.171], [-7.931, -3.804, 12.269], [-6.611, -9.618, 12.293], [-1.987, -4.207, 12.337], [-3.935, -1.102, 12.419], [-5.258, -5.882, 14.029], [-11.2, -10.773, 14.226], [-5.212, -10.856, 14.222], [-8.465, -5.836, 14.254], [-6.561, -3.466, 14.258], [-2.512, -5.917, 14.284], [-5.655, -0.699, 14.294], [-3.779, -8.412, 14.346], [-8.353, -10.706, 14.35], [-3.77, -3.419, 14.349], [-8.297, -0.963, 14.361], [-9.768, -8.27, 14.395], [-2.268, -1.087, 14.39], [-7.185, -8.248, 14.405], [-9.685, -3.32, 14.444], [-7.439, -4.669, 16.37], [-4.715, -4.677, 16.412], [-4.77, -9.568, 16.417], [-9.074, -11.997, 16.443], [-3.146, -7.098, 16.468], [-6.098, -7.11, 16.441], [-6.115, -11.984, 16.464], [-6.103, -2.169, 16.46], [-11.84, -12.01, 16.48], [-3.179, -2.172, 16.476], [-9.108, -7.05, 16.489], [-7.482, -9.566, 16.488], [-1.752, -4.647, 16.496], [-10.491, -9.577, 16.513], [-9.032, -2.143, 16.515], [-5.403, -3.478, 18.583], [-1.049, -0.973, 18.612], [-9.753, -10.839, 18.625], [-5.411, -8.372, 18.596], [-9.754, -5.908, 18.631], [-6.798, -0.903, 18.614], [-6.798, -10.734, 18.628], [-11.165, -8.267, 18.627], [-6.797, -5.817, 18.591], [-2.45, -3.348, 18.614], [-8.266, -3.427, 18.597], [-3.93, -0.938, 18.609], [-3.931, -10.775, 18.61], [-8.292, -8.324, 18.62], [-3.925, -5.866, 18.615], [-3.928, -3.412, 20.746], [-8.284, -0.948, 20.747], [-8.283, -10.783, 20.755], [-3.932, -8.322, 20.76], [-8.278, -5.874, 20.758], [-6.794, -3.469, 20.75], [-2.437, -0.995, 20.753], [-11.154, -10.827, 20.751], [-6.794, -8.37, 20.759], [-2.443, -5.913, 20.759], [-5.405, -0.892, 20.756], [-5.403, -10.734, 20.754], [-9.759, -8.273, 20.774], [-5.417, -5.83, 20.749], [-9.759, -3.366, 20.749], [-9.056, -2.202, 22.886], [-9.076, -12.008, 22.912], [-4.737, -9.557, 22.902], [-9.085, -7.086, 22.936], [-4.732, -4.657, 22.894], [-6.094, -2.188, 22.894], [-6.115, -12.004, 22.9], [-10.456, -9.565, 22.919], [-6.114, -7.09, 22.926], [-1.74, -4.653, 22.918], [-3.132, -2.177, 22.895], [-11.859, -11.993, 22.885], [-7.479, -9.558, 22.915], [-3.118, -7.088, 22.91], [-7.473, -4.652, 22.927]]}, "structure_relaxed_in_r2scan": {"lattice_angstrom": [[-8.716, 0.0, 0.0], [-4.358, -12.304, 0.0], [0.388, -0.479, 43.657]], "species": ["Si", "Si", "Si", "Si", "Si", "Si", "Ta", "Ta", "Ta", "Ta", "Ta", "Si", "Si", "Si", "Si", "Ta", "Si", "Si", "Si", "Si", "Ta", "Ta", "Ta", "Si", "Si", "Ta", "Si", "Si", "Si", "Si", "Al", "Al", "Sb", "Al", "Al", "Sb", "Sb", "Sb", "Sb", "Ga", "Sb", "Sb", "Sb", "Ga", "Ga", "Ga", "Sb", "Al", "Al", "Sb", "Al", "Al", "Sb", "Sb", "Sb", "Sb", "Sb", "Sb", "Ga", "Ga", "Ga", "Ga", "Sb", "Al", "Sb", "Al", "Sb", "Al", "Sb", "Al", "Ga", "Sb", "Ga", "Sb", "Ga", "Sb", "Ga", "Sb", "Sb", "Al", "Sb", "Al", "Sb", "Al", "Sb", "Al", "Ga", "Sb", "Ga", "Sb", "Ga", "Sb", "Ga", "Sb", "Sb", "Al", "Sb", "Al", "Sb", "Al", "Sb", "Al", "Ga", "Sb", "Ga", "Sb", "Ga", "Sb", "Ga", "Sb", "Sb", "Sb", "Sb", "Al", "Al", "Al", "Sb", "Al", "Ga", "Ga", "Ga", "Sb", "Ga", "Sb", "Sb", "Sb", "Sb", "Sb", "Sb", "Al", "Al", "Al", "Al", "Sb", "Al", "Si", "Si", "Ta", "Si", "Si", "Si", "Ta", "Ta", "Ta", "Ta", "Si", "Si", "Si", "Si", "Si", "Si", "Si", "Si", "Si", "Ta", "Ta", "Ta", "Si", "Si", "Si", "Si", "Ta", "Ta", "Si", "Si", "Si", "Si", "Si", "Si", "Si", "Si", "Si", "Si", "Si", "Ta", "Ta", "Ta", "Ta", "Ta", "Ta", "Ta", "Ta", "Ta", "Ta", "Si", "Si", "Si", "Si", "Si", "Si", "Si", "Si", "Si", "Si", "Si", "Si", "Si", "Si", "Si", "Ta", "Ta", "Ta", "Ta", "Ta", "Si", "Si", "Si", "Si", "Si"], "cartesian_positions_angstrom": [[-7.206, -0.398, -18.677], [-1.438, -0.575, -18.67], [-5.808, -7.964, -18.631], [-2.905, -7.813, -18.64], [-2.888, -2.879, -18.614], [-5.806, -3.038, -18.613], [-4.324, -0.473, -18.572], [-4.316, -10.289, -18.562], [-8.695, -7.905, -18.57], [-4.335, -5.388, -18.615], [-8.674, -2.919, -18.609], [-10.176, -10.354, -18.541], [-7.164, -10.228, -18.547], [-10.184, -5.445, -18.537], [-7.163, -5.296, -18.538], [-8.677, -0.48, -16.591], [-10.342, -7.594, -16.549], [-7.05, -7.561, -16.538], [-1.538, -2.73, -16.524], [-7.11, -2.677, -16.518], [-4.327, -2.987, -16.483], [-8.648, -10.611, -16.521], [-4.343, -7.749, -16.518], [-2.696, -0.477, -16.448], [-5.942, -0.468, -16.451], [-8.687, -5.446, -16.437], [-11.496, -10.599, -16.366], [-5.86, -10.648, -16.371], [-2.93, -5.401, -16.34], [-5.716, -5.434, -16.306], [-7.075, -4.138, -14.566], [-1.586, -4.157, -14.539], [-4.319, -0.869, -14.412], [-6.534, -9.194, -14.481], [-10.888, -9.196, -14.434], [-8.718, -7.403, -14.188], [-8.733, -1.749, -14.06], [-4.354, -7.726, -13.78], [-10.9, -10.705, -12.111], [-8.74, 0.056, -12.072], [-6.534, -10.667, -12.113], [-6.536, -4.662, -11.994], [-2.164, -4.677, -11.982], [-8.705, -12.165, -11.903], [-4.358, -6.123, -11.72], [-8.706, -6.188, -11.747], [-8.712, -1.446, -9.845], [-2.14, -3.024, -9.861], [-6.566, -3.023, -9.863], [-4.352, -1.534, -9.84], [-10.916, -9.281, -9.835], [-6.508, -9.272, -9.826], [-8.713, -7.786, -9.694], [-4.351, -7.72, -9.658], [-6.545, -4.589, -7.666], [-2.167, -4.588, -7.664], [-10.894, -10.792, -7.63], [-6.534, -10.792, -7.628], [-4.356, -0.016, -7.636], [-8.714, -0.004, -7.614], [-8.715, -6.14, -7.608], [-4.355, -6.106, -7.576], [-8.716, -7.684, -5.448], [-10.896, -9.228, -5.448], [-4.358, -7.684, -5.448], [-6.537, -9.228, -5.448], [-4.358, -1.532, -5.448], [-6.537, -3.076, -5.448], [-8.716, -1.532, -5.448], [-2.179, -3.076, -5.448], [-8.716, -6.152, -3.269], [-10.896, -10.772, -3.269], [-4.358, -6.152, -3.269], [-6.537, -10.772, -3.269], [-4.358, 0.0, -3.269], [-6.537, -4.62, -3.269], [0.0, 0.0, -3.269], [-2.179, -4.62, -3.269], [-8.716, -7.684, -1.09], [-10.896, -9.228, -1.09], [-4.358, -7.684, -1.09], [-6.537, -9.228, -1.09], [-4.358, -1.532, -1.09], [-6.537, -3.076, -1.09], [-8.716, -1.532, -1.09], [-2.179, -3.076, -1.09], [-8.716, -6.152, 1.09], [-10.896, -10.772, 1.09], [-4.358, -6.152, 1.09], [-6.537, -10.772, 1.09], [-4.358, 0.0, 1.09], [-6.537, -4.62, 1.09], [0.0, 0.0, 1.09], [-2.179, -4.62, 1.09], [-8.716, -7.684, 3.269], [-10.896, -9.228, 3.269], [-4.358, -7.684, 3.269], [-6.537, -9.228, 3.269], [-4.358, -1.532, 3.269], [-6.537, -3.076, 3.269], [-8.716, -1.532, 3.269], [-2.179, -3.076, 3.269], [-8.716, -6.152, 5.448], [-10.896, -10.772, 5.448], [-4.358, -6.152, 5.448], [-6.537, -10.772, 5.448], [-4.358, 0.0, 5.448], [-6.537, -4.62, 5.448], [0.0, 0.0, 5.448], [-2.179, -4.62, 5.448], [-8.697, -7.747, 7.529], [-8.703, -1.506, 7.608], [-4.367, -7.722, 7.582], [-6.528, -9.25, 7.633], [-2.168, -3.057, 7.661], [-6.524, -3.028, 7.63], [-4.33, -1.496, 7.673], [-10.882, -9.26, 7.674], [-8.605, -6.086, 9.527], [-4.486, -6.071, 9.639], [-13.013, -12.245, 9.749], [-2.184, -4.763, 9.752], [-8.609, -12.211, 9.835], [-6.434, -10.675, 9.898], [-6.584, -4.422, 9.891], [-10.821, -10.72, 9.944], [-9.243, -1.476, 11.787], [-4.606, -7.549, 11.86], [-8.446, -7.383, 11.826], [-10.488, -9.36, 12.259], [-7.942, -3.796, 12.293], [-6.37, -9.645, 12.444], [-1.954, -4.306, 12.358], [-3.979, -1.059, 12.403], [-5.255, -5.851, 14.022], [-11.165, -10.843, 14.226], [-4.992, -10.958, 14.172], [-8.534, -5.818, 14.24], [-6.575, -3.508, 14.272], [-2.532, -5.918, 14.289], [-5.65, -0.737, 14.305], [-3.762, -8.493, 14.284], [-8.445, -10.725, 14.338], [-3.786, -3.445, 14.367], [-8.245, -1.044, 14.364], [-9.802, -8.274, 14.378], [-2.283, -1.132, 14.369], [-7.309, -8.296, 14.392], [-9.723, -3.328, 14.432], [-7.444, -4.681, 16.352], [-4.744, -4.686, 16.401], [-4.81, -9.595, 16.382], [-9.1, -12.037, 16.427], [-3.172, -7.13, 16.43], [-6.158, -7.14, 16.397], [-6.109, -12.032, 16.421], [-6.107, -2.188, 16.463], [-11.811, -12.05, 16.467], [-3.156, -2.202, 16.464], [-9.159, -7.071, 16.472], [-7.473, -9.621, 16.442], [-1.791, -4.669, 16.49], [-10.517, -9.585, 16.488], [-9.063, -2.169, 16.501], [-5.432, -3.514, 18.584], [-1.078, -1.022, 18.596], [-9.791, -10.878, 18.604], [-5.437, -8.408, 18.568], [-9.795, -5.961, 18.617], [-6.799, -0.886, 18.607], [-6.801, -10.741, 18.6], [-11.178, -8.259, 18.601], [-6.804, -5.827, 18.564], [-2.448, -3.342, 18.608], [-8.285, -3.449, 18.597], [-3.938, -0.946, 18.612], [-3.945, -10.788, 18.601], [-8.305, -8.35, 18.604], [-3.938, -5.886, 18.607], [-3.941, -3.422, 20.74], [-8.301, -0.96, 20.748], [-8.297, -10.804, 20.748], [-3.95, -8.343, 20.747], [-8.294, -5.892, 20.747], [-6.807, -3.5, 20.744], [-2.439, -1.033, 20.754], [-11.16, -10.854, 20.747], [-6.804, -8.41, 20.749], [-2.447, -5.943, 20.757], [-5.43, -0.883, 20.758], [-5.43, -10.738, 20.746], [-9.791, -8.27, 20.765], [-5.442, -5.838, 20.739], [-9.794, -3.366, 20.748], [-9.112, -2.199, 22.89], [-9.105, -12.023, 22.925], [-4.772, -9.584, 22.899], [-9.109, -7.095, 22.946], [-4.772, -4.656, 22.892], [-6.12, -2.196, 22.885], [-6.126, -12.023, 22.901], [-10.457, -9.58, 22.917], [-6.124, -7.105, 22.914], [-1.774, -4.661, 22.919], [-3.134, -2.189, 22.904], [-11.839, -12.013, 22.906], [-7.486, -9.587, 22.922], [-3.118, -7.109, 22.906], [-7.469, -4.68, 22.922]]}}], "run_times": ["structure search with the learned potential PET-MAD (209 atoms): 1,560 s on 16 vCPUs (AMD EPYC).", "r²SCAN relaxation in our DFT code (209 atoms): 192 s on 60 vCPUs (AMD EPYC).", "r²SCAN single point in our DFT code (209 atoms): 349 s on 60 vCPUs (AMD EPYC)."]}